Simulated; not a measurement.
{"series": "Zr adatoms at steps of Os", "what_changes": "the step", "about": "These values are gathered from the members' own records, and the series may have further members that aren't given here. A pair of members is compared in the methods that have both. The methods disagree on it if two put it in opposite orders, each by more than any stated margin, and it's otherwise too close to tell if one is within that margin. Signs are counted likewise. A percentage is null where the mean size is within the margin. Agreement between methods doesn't show that they're right.", "quantities": [{"quantity": "barrier for hopping along the step's foot, in eV", "methods_and_checks": ["Plane-wave PAW in the DFT code. Sites and paths were searched on a learned potential that was corrected to each member's first method, and were converged in every semilocal one, while any hybrid's values are single points. The steps lie only four to six rows apart, and wider terraces weren't tried. That, the slab's thinness and its k-mesh can each move a small value by a large part of itself. A barrier for hopping is the highest saddle on the lowest route that was found from the adatom's lowest site to a copy of it, less that site's energy. Against 5 measured barriers along steps, r²SCAN+rVV10's median error is 35% (0.27 eV), and against 10 measured Ehrlich–Schwoebel barriers it is 0.15 eV (120% of their mean size), with 0.68 eV the worst. PBEsol's are 39% and 136%, and RPBE's 30% and 98%. Always guessing the median measured value would err by 18% and 0.05 eV (44%), so both miss our marks. It was noticed afterwards that one measured descent probably counts from a trap at the step's brink. Counted so, r²SCAN+rVV10's median error falls to 0.10 eV (85%), which still misses. Real steps have kinks, at which descent can be easier."], "members": [{"member": "a B step (with a triangular microfacet) of Os(0001)", "r²SCAN+rVV10": 0.44, "PBEsol": 0.44, "RPBE": 0.413}, {"member": "an A step (with a square microfacet) of Os(0001)", "note": "Its own record lists a doubt.", "r²SCAN+rVV10": 0.713, "PBEsol": 0.731}]}, {"quantity": "Ehrlich–Schwoebel barrier, by a hop, in eV", "methods_and_checks": ["Plane-wave PAW in the DFT code. Sites and paths were searched on a learned potential that was corrected to each member's first method, and were converged in every semilocal one, while any hybrid's values are single points. The steps lie only four to six rows apart, and wider terraces weren't tried. That, the slab's thinness and its k-mesh can each move a small value by a large part of itself. An Ehrlich–Schwoebel barrier is the descent's saddle less that of the terrace's hop. Against 5 measured barriers along steps, r²SCAN+rVV10's median error is 35% (0.27 eV), and against 10 measured Ehrlich–Schwoebel barriers it is 0.15 eV (120% of their mean size), with 0.68 eV the worst. PBEsol's are 39% and 136%, and RPBE's 30% and 98%. Always guessing the median measured value would err by 18% and 0.05 eV (44%), so both miss our marks. It was noticed afterwards that one measured descent probably counts from a trap at the step's brink. Counted so, r²SCAN+rVV10's median error falls to 0.10 eV (85%), which still misses. Real steps have kinks, at which descent can be easier."], "members": [{"member": "a B step (with a triangular microfacet) of Os(0001)"}, {"member": "an A step (with a square microfacet) of Os(0001)", "note": "Its own record lists a doubt."}]}, {"quantity": "Ehrlich–Schwoebel barrier, by exchange, in eV", "methods_and_checks": ["Plane-wave PAW in the DFT code. Sites and paths were searched on a learned potential that was corrected to each member's first method, and were converged in every semilocal one, while any hybrid's values are single points. The steps lie only four to six rows apart, and wider terraces weren't tried. That, the slab's thinness and its k-mesh can each move a small value by a large part of itself. An Ehrlich–Schwoebel barrier is the descent's saddle less that of the terrace's hop. Against 5 measured barriers along steps, r²SCAN+rVV10's median error is 35% (0.27 eV), and against 10 measured Ehrlich–Schwoebel barriers it is 0.15 eV (120% of their mean size), with 0.68 eV the worst. PBEsol's are 39% and 136%, and RPBE's 30% and 98%. Always guessing the median measured value would err by 18% and 0.05 eV (44%), so both miss our marks. It was noticed afterwards that one measured descent probably counts from a trap at the step's brink. Counted so, r²SCAN+rVV10's median error falls to 0.10 eV (85%), which still misses. Real steps have kinks, at which descent can be easier."], "members": [{"member": "a B step (with a triangular microfacet) of Os(0001)"}, {"member": "an A step (with a square microfacet) of Os(0001)", "note": "Its own record lists a doubt."}]}, {"quantity": "energy at the step's foot, from the terrace, in eV", "methods_and_checks": ["Plane-wave PAW in the DFT code. Sites and paths were searched on a learned potential that was corrected to each member's first method, and were converged in every semilocal one, while any hybrid's values are single points. The steps lie only four to six rows apart, and wider terraces weren't tried. That, the slab's thinness and its k-mesh can each move a small value by a large part of itself. It is negative where the step's foot binds the adatom more strongly than the terrace does. It wasn't checked against measurements."], "members": [{"member": "a B step (with a triangular microfacet) of Os(0001)"}, {"member": "an A step (with a square microfacet) of Os(0001)", "note": "Its own record lists a doubt."}]}, {"quantity": "adsorption energy at the step's foot, in eV", "methods_and_checks": ["Plane-wave PAW in the DFT code. Sites and paths were searched on a learned potential that was corrected to each member's first method, and were converged in every semilocal one, while any hybrid's values are single points. The steps lie only four to six rows apart, and wider terraces weren't tried. That, the slab's thinness and its k-mesh can each move a small value by a large part of itself. An adsorption energy is from the clean slab and the free atom, and is negative where the atom binds. Against 26 measured adsorption energies of metal atoms, nearly all on metals, r²SCAN+rVV10's median error is 26% (0.53 eV; always guessing the measured median gives 15%), and it binds too strongly in 21. That misses our mark of 10%."], "members": [{"member": "a B step (with a triangular microfacet) of Os(0001)", "r²SCAN+rVV10": -7.86, "PBEsol": -8.562, "RPBE": -7.225}, {"member": "an A step (with a square microfacet) of Os(0001)", "note": "Its own record lists a doubt.", "r²SCAN+rVV10": -8.498, "PBEsol": -9.113, "RPBE": -7.782}], "agreement": {"margin": 0.02, "all methods": {"on_each_member's_sign": {"agree": 2, "disagree": 0}, "on_each_pair's_order": {"agree": 1, "disagree": 0}}, "PBEsol against r²SCAN+rVV10": {"on_each_member's_sign": {"agree": 2, "disagree": 0}, "on_each_pair's_order": {"agree": 1, "disagree": 0}, "mean_difference": -0.658, "mean_absolute_difference_as_percent_of_the_mean_size": 8.1, "mean_absolute_difference_in_changes_between_members_as_percent_of_their_mean_size": 13.6}, "RPBE against r²SCAN+rVV10": {"on_each_member's_sign": {"agree": 2, "disagree": 0}, "on_each_pair's_order": {"agree": 1, "disagree": 0}, "mean_difference": 0.675, "mean_absolute_difference_as_percent_of_the_mean_size": 8.3, "mean_absolute_difference_in_changes_between_members_as_percent_of_their_mean_size": 12.7}}}]}